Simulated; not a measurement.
{"formula": "Ba2TbNbO6", "space_group": "I4/m", "property": "the electronic and static permittivities, Born charges and optical vibrations at Γ", "method": {"name": "the dielectric response, starting from the crystal as relaxed in r²SCAN+rVV10", "program": "our DFT code", "run_in": "r²SCAN+rVV10", "as_run": ["Our DFT code calculated the response to a field by perturbation theory in r²SCAN, and the vibrations at Γ from displacements in r²SCAN+rVV10, for the relaxed crystal."], "by_quantity": ["birefringence: r²SCAN, of the electrons alone, at long wavelengths; in size", "electronic permittivity: r²SCAN", "refractive index: r²SCAN, of the electrons alone, at long wavelengths"], "in_general": "Perturbation theory gives the electronic permittivity and, except in most magnets, the Born charges. Where it can't take the ground state's functional, another stands in. Harmonic vibrations give the ions' part. Against measurements, r²SCAN's electronic permittivity was typically 5% off (HSE06's 2%), at worst 31% high or 66% low, and the top frequency 3%. Across 120 crystals, r²SCAN's static permittivity was typically 4% off below 20, and 21% above. Our DFT code gives the electrons' response and force constants. A repeat uses VASP. Our own scripts take slopes where runs give only forces or Berry phases, impose symmetry and sum rules, find the modes, and apply Gonze and Lee's formulas.", "caveats": ["Our PAW files hold the 4f electrons of Tb in the core, as those of a trivalent ion, so its 4f moments and levels are left out unless a method treats that shell by name."]}, "notes": ["Our DFT code calculated the response to a field by perturbation theory in r²SCAN, and the vibrations at Γ from displacements in r²SCAN+rVV10, for the relaxed crystal."], "structure": {"cell": {"a": 5.953, "c": 8.497}, "sites": [["Ba", "4d", 0, 0.5, 0.25], ["Tb", "2a", 0, 0, 0], ["Nb", "2b", 0, 0, 0.5], ["O", "4e", 0, 0, 0.2649], ["O", "8h", 0.2322, 0.2984, 0]], "relaxed_in": "r²SCAN+rVV10", "starting_structure": "a measured one from the Crystallography Open Database"}, "values": {"electronic_permittivity": "4.47 (in r²SCAN)", "static_permittivity": 39.3, "refractive_index": "2.115 (in r²SCAN)", "birefringence": "0.015 (in r²SCAN)", "lowest_optical_vibration_at_Γ_in_cm⁻¹": 34, "highest_vibration_at_Γ_without_the_longitudinal_shift_in_cm⁻¹": 805, "highest_vibration_at_Γ_with_the_longitudinal_shift_in_cm⁻¹": 805}, "notes_on_the_results": {"notes": ["Electronic permittivity ε∞, with the ions held: 4.45 in the plane of a and b and 4.52 along c, with a mean of 4.47. Well below the gap and above the vibrations, the mean gives a refractive index of 2.115, and the birefringence is 0.015, with the higher index for a field along c.", "Born charges in e, as means over directions: Ba +2.71, Tb +4.87, Nb +6.85, O1 −2.85 (principal values −4.70, −1.93 and −1.93), O2 −2.86 (principal values −4.66, −1.99 and −1.93).", "Static permittivity, with the ions free and the cell held: 40.7 in the plane of a and b and 36.5 along c, with a mean of 39.3. Of the 34.8 that the ions add to the mean, 10.2 comes from the vibration at 108 cm⁻¹ (kinetic energy 52% Ba, 29% O and 11% Tb), 9.33 from that at 163 cm⁻¹ (49% O and 47% Tb) and 6.15 from that at 172 cm⁻¹ (53% O and 47% Tb). The polar vibrations' mean frequency, weighted by what each adds and taken over inverse squares, is 143 cm⁻¹.", "Optical vibrations at Γ, without the longitudinal shift, run from 34 to 805 cm⁻¹, and number 27. The lowest one's kinetic energy is 96% O, and the highest one's 100% O. With the field that a long polar wave brings, the polar vibrations reach 701 cm⁻¹ at most, so the highest frequency is still the 805 of one that isn't polar."]}, "run_times": {"this_calculation": ["Our DFT code, r²SCAN+rVV10 finite-difference Γ-point phonons with their ground state (10 atoms, 4×4×4 k-mesh): 2.2 min on 16 vCPUs (AMD EPYC).", "Our DFT code, r²SCAN DFPT permittivity and Born charges with their ground state (10 atoms, 4×4×4 k-mesh, 4×4×4 k-mesh for the field's response in a reduced basis, 288-point k-mesh for the sum of the electric susceptibility): 61 s on 16 vCPUs (Intel Xeon).", "Together these used 52 vCPU-minutes."]}}